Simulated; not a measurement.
{"formula": "Cu2MnAl", "space_group": "Fm-3m", "property": "relaxed structure and ground state", "method": {"name": "r²SCAN", "program": "ABINIT 10.8.3", "in_general": "The crystal is relaxed with density functional theory in ABINIT, a plane-wave PAW code, using r²SCAN, a meta-GGA functional, with spin. DFT starts from a learned potential's guess (PET-MAD or PET-OMat) where that lies near the starting structure, and from the starting structure too where the guess goes far. A few collinear magnetic orders are tried wherever a moment survives, and the relaxation keeps the starting symmetry unless such an order lowers it. All this is at 0 K, for perfectly ordered crystals, without zero-point energy, spin–orbit coupling, a Hubbard U or long-range dispersion forces. ABINIT's PAW files are the JTH set, which was made with PBE.", "caveats": ["In our tests r²SCAN made most magnetic metals' net moments too large, a few by over half. A weak moment can be several times too large, and even a large one may not be real."]}, "notes": ["In our tests r²SCAN made most magnetic metals' net moments too large, a few by over half. A weak moment can be several times too large, and even a large one may not be real."], "caution": "Some of these results are doubtful; see the notes after them.", "structure": {"cell": {"a": 5.912}, "sites": [["Cu", "8c", 0.25, 0.25, 0.25], ["Mn", "4a", 0, 0, 0], ["Al", "4b", 0.5, 0.5, 0.5]], "relaxed_in": "r²SCAN", "starting_structure": "a measured one from the Crystallography Open Database", "before_relaxation": {"space_group": "Fm-3m", "cell": {"a": 5.95}, "sites": [["Cu", "8c", 0.25, 0.25, 0.25], ["Mn", "4a", 0, 0, 0], ["Al", "4b", 0.5, 0.5, 0.5]]}}, "values": {"volume_Å3_per_atom": 12.91, "density_g_per_cm3": 6.72, "formation_energy_eV_per_atom": -0.229, "band_gap_eV": 0.0, "magnetic_order": "ferromagnetic", "net_spin_moment_μB_per_formula_unit": 3.76, "largest_atomic_spin_moment_μB": 3.73}, "measured": ["Measured at an unlisted temperature: a = 5.950 Å (Wyckoff, The Structure of Crystals, second edition, 1931; COD 5910083). Cells that old were often given in kX units, and so may be 0.2% too short. The relaxed volume is 1.9% smaller."], "notes_on_the_results": {"notes": ["Relaxed Cu₂MnAl: space group Fm-3m, 4 atoms in the primitive cell, 12.91 Å³ per atom, 6.72 g/cm³", "Neighbours: Cu has 4 Al at 2.56 Å, 4 Mn at 2.56 Å and 6 Cu at 2.96 Å. Mn has 8 Cu at 2.56 Å and 6 Al at 2.96 Å. Al has 8 Cu at 2.56 Å and 6 Mn at 2.96 Å.", "Formation energy: −0.229 eV per atom, from fcc Cu (space group Fm-3m), antiferromagnetic δ-Mn (space group Im-3m, lower in r²SCAN than its usual form) and fcc Al (space group Fm-3m).", "Magnetism: undecided, since the states that were compared may fill their orbitals differently. The results here are for the one that ends lowest, which is ferromagnetic, with a net moment of 3.76 μB per formula unit (μ₀M = 0.848 T). The moments within atomic spheres, whose radii are about 0.4 of each atom's shortest bond and so grow with it, are Cu 0.03, Mn 3.73, Al −0.07 μB.", "This is the lowest state found from four collinear starts. On the structure relaxed from parallel spins, rougher runs with fewer k-points give the states these energies in meV per Mn, by the share of Mn–Mn pairs that are opposed: 2/3 at 4.19 Å and none at 5.92 Å, −2106; half at 4.19 Å and all at 5.92 Å, −2022; 2/3 at 4.19 Å and 1/3 at 5.92 Å, −2008; parallel, 0. With each relaxed and with the full k-points, the best other state lies 91 meV per Mn higher.", "Started afresh as the opposed orders were, parallel spins lie at −2199 meV per Mn too, with another filling of the orbitals. So the differences from parallel spins in the list aren't couplings of the spins and aren't counted as such, and the order is in doubt.", "Band gap (r²SCAN): none, so it is a metal. The density of states at the Fermi level, averaged over about 0.1 eV, is 0.30 per eV per atom. Its spin polarisation is 8%, in favour of the minority spin."], "on_the_method": {"caveats": ["Started afresh as the opposed orders were, parallel spins lie at −2199 meV per Mn too, with another filling of the orbitals. So the differences from parallel spins in the list aren't couplings of the spins and aren't counted as such, and the order is in doubt."]}}, "run_times": {"this_calculation": ["ABINIT, r²SCAN single point, 11 runs (spin-polarised): from 78 s (4 atoms, 5×5×5 k-mesh, light settings) to 2.1 h (8 atoms, 490 k-points) on 16 vCPUs, summing to 6.7 h.", "The learned potential PET-OMat, finite-difference Hessian to precondition DFT's relaxation, 4 runs: from 9 s (4 atoms) to 13 s (8 atoms) on 4 vCPUs, summing to 43 s.", "ABINIT, r²SCAN relaxation, 6 runs (spin-polarised): from 2.6 min (4 atoms, 7×7×7 k-mesh, 2 steps) to 2.1 h (8 atoms, 490 k-points, 3 steps) on 16 vCPUs, summing to 4.3 h.", "ABINIT, r²SCAN single point with band energies, 2 runs (4 atoms, 13×13×13 k-mesh, bands at 96 k-points, spin-polarised): 5.8 to 8.6 min each on 16 vCPUs (AMD EPYC).", "Together these used 180 vCPU-hours."]}}